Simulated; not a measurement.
{"material": "amorphous Sb₃₈Ge₂₇S₃₅", "nominal_atomic_percent": {"Ge": 27.0, "S": 35.0, "Sb": 38.0}, "how_its_cells_were_made": "A learned potential (a NEP) cooled 6 melts of about 100 atoms (starting temperature 1200 K) at 0.7 K/ps, under 0.3 GPa, and another, PET-MAD, annealed them. VASP, in r²SCAN+rVV10 without spin, then relaxed each glass's atoms and volume at 0 K. The melts were cooled under a load, which was chosen to bring six trial glasses near their measured densities. So fast a quench leaves more disorder than a real glass has, and the composition may really crystallise or unmix.", "cell": "Number 2 of 6. One cell's values scatter about the glass's.", "atoms_in_the_cell": {"Ge": 27, "S": 35, "Sb": 38}, "structure": {"method": "A learned potential's quench, last relaxed in r²SCAN+rVV10 by our DFT code.", "cubic_cell_side_angstrom": 13.997, "positions_angstrom": {"Ge": [[10.15, 13.81, 9.39], [13.45, 13.47, 1.84], [13.76, 13.0, 5.7], [1.88, 5.26, 2.92], [0.18, 6.93, 10.84], [0.87, 10.79, 5.71], [8.35, 1.36, 13.41], [4.74, 9.96, 6.95], [10.47, 12.45, 3.68], [11.34, 13.18, 5.89], [3.04, 5.93, 12.95], [12.73, 1.45, 7.86], [1.4, 0.4, 13.41], [10.62, 6.66, 4.32], [7.06, 2.57, 1.17], [12.39, 6.11, 2.72], [13.17, 4.99, 13.78], [6.44, 8.95, 5.5], [8.81, 4.76, 6.82], [8.25, 12.03, 11.96], [6.47, 6.23, 11.92], [0.74, 2.79, 0.44], [11.05, 10.31, 13.66], [0.5, 4.42, 11.18], [1.33, 3.49, 9.05], [9.23, 0.24, 2.49], [4.36, 5.18, 9.19]], "S": [[5.05, 3.37, 8.03], [0.07, 9.73, 7.56], [11.26, 1.41, 6.17], [13.87, 4.86, 3.85], [12.46, 11.75, 2.84], [2.4, 3.24, 2.02], [3.54, 8.34, 7.86], [8.15, 0.58, 8.94], [10.31, 12.68, 11.33], [12.77, 7.31, 12.7], [10.75, 9.08, 1.75], [11.74, 1.31, 9.84], [2.26, 5.51, 8.52], [0.24, 13.77, 7.82], [1.26, 0.76, 11.16], [4.72, 4.77, 11.43], [4.59, 5.89, 0.75], [13.38, 13.27, 13.67], [8.58, 6.57, 3.35], [13.65, 3.46, 7.53], [1.75, 6.89, 1.33], [6.95, 13.81, 12.47], [1.58, 13.49, 2.61], [9.72, 3.8, 8.61], [10.75, 4.9, 5.71], [11.32, 4.91, 1.13], [7.82, 5.95, 10.23], [12.76, 1.4, 2.7], [2.1, 3.72, 12.69], [9.37, 2.71, 11.94], [12.54, 3.73, 11.95], [0.14, 11.34, 11.17], [10.09, 0.34, 0.4], [10.68, 12.25, 7.85], [8.81, 11.16, 0.02]], "Sb": [[6.84, 12.99, 2.77], [5.42, 3.99, 3.6], [8.15, 10.82, 6.42], [6.42, 0.1, 5.41], [7.03, 9.45, 0.97], [5.58, 8.82, 12.38], [5.74, 7.4, 8.87], [10.45, 8.12, 12.01], [13.66, 7.41, 6.68], [1.18, 10.24, 13.1], [9.46, 8.52, 7.72], [3.68, 1.03, 10.96], [1.98, 10.97, 9.57], [2.47, 8.53, 11.08], [3.4, 11.73, 5.53], [4.15, 1.44, 4.08], [7.87, 2.93, 10.0], [6.64, 6.43, 6.36], [3.22, 12.23, 13.68], [6.86, 5.16, 0.32], [4.19, 12.2, 11.02], [5.19, 8.06, 3.29], [6.19, 11.62, 8.56], [13.63, 8.28, 1.71], [7.49, 2.83, 5.24], [9.15, 2.86, 2.94], [3.42, 10.31, 2.99], [11.47, 9.42, 9.63], [3.7, 5.94, 4.85], [9.0, 7.25, 0.96], [5.04, 0.8, 1.42], [11.33, 8.88, 5.55], [9.12, 10.17, 3.59], [12.21, 6.7, 9.01], [3.2, 1.7, 8.21], [1.27, 8.75, 4.08], [7.5, 9.89, 10.5], [0.69, 1.12, 4.27]]}}, "density": {"method": "The volume that VASP's r²SCAN+rVV10 gave after the learned potential's quench.", "known_error": "It was about 4% under the measured density in 32 chalcogenide glasses and films.", "g_per_cm3": 4.67}, "thermal_conductivity": {"method": "Calculated by the harmonic theory of Allen and Feldman, in r²SCAN+rVV10 without spin, by our plane-wave PAW DFT code. That relaxed the cell's atoms again at its volume, to 0.003 eV/Å, and found its force constants by perturbation theory, at 300 eV and Γ. They were interpolated to 4×4×4 wavevectors. The long-ranged forces of the Born charges are left out in this cell, where the filled and empty levels at that k-point, which may be a defect's, lie within 0.5 eV, and the levels there are smeared by 0.05 eV. A mode's diffusivity sums its couplings to the others by the heat flux, and we gave that sum's delta function a Gaussian's standard deviation of 0.46 meV, which is four spacings of the lower half of the modes. The modes have Bose–Einstein statistics, and the structure is frozen at every temperature. Anharmonicity, the long free paths of sound waves, any electrons' heat and a film's interfaces are left out.", "known_error": "It usually reads low, and it failed its check on changes. For about 35 chalcogenide glasses and films at room temperature, it gave a median of about 0.75 of the measured value, and 0.6 to 1.15 for eight in ten. Most bulk selenides read about 0.7, as did Ge₂Sb₂Te₅, the best-measured film, while one laboratory's films and two Te-rich glasses mostly read high. It followed the changes among bulk Ge–Ga–Se glasses, but among like tellurides it did worse than assuming none. Other temperatures are unchecked, and many such glasses soften or crystallise below 600 K.", "at_300_k_w_per_m_k": 0.167, "along_x_y_and_z_at_300_k_w_per_m_k": [0.161, 0.153, 0.186], "by_temperature_w_per_m_k": {"100 K": 0.149, "150 K": 0.159, "200 K": 0.163, "250 K": 0.165, "300 K": 0.167, "400 K": 0.168, "500 K": 0.169, "600 K": 0.169}}, "run_times": ["r²SCAN+rVV10 relaxation, perturbation theory and Allen–Feldman sums in our DFT code (100 atoms): 780 s on 16 vCPUs (AMD EPYC)."]}